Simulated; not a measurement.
{"material": "amorphous Si₇₂La₂₈ oxide", "family": "silicate glasses and oxynitrides", "design": {"base": "Si", "second": "La", "second_percent": 28, "third": null, "third_percent": 0, "fourth": null, "fourth_percent": 0, "nitrogen": 0}, "nominal_atomic_percent": {"La": 9.79, "O": 65.03, "Si": 25.17}, "method": "One cell of this glass, which learned potentials quenched from the melt and DFT then relaxed. One cell's values scatter about the glass's. Springs kept the hot anions from pairing. So fast a quench leaves more disorder than a real glass has, and the composition may really crystallise or unmix. VASP then calculated the cells in r²SCAN+rVV10 at one k-point, without spin. A cell counts as relaxed if no force is over 0.15 eV/Å. A learned potential proposes how the ions follow a strain or a field, and directions in which it slides are pinned. That can leave one cell's modulus a fifth too high. The moduli are Voigt's averages, an upper bound. Neighbours are counted within 1.32 times the cation's usual distance to its three nearest anions, and their means are over the cations. The mean bond length averages each kind of bond's median. The formation energy is from the elements' crystals and molecules, whose runs had their own cutoff and k-meshes, with no correction. The electrons' responses are plain r²SCAN's. The spectrum is of independent electrons on a finer mesh, with the empty bands raised by HSE06's shift. Tauc's line is fitted where α is 30,000 to 200,000 per cm, and no gap is given where it ends well below the cells' lowest transitions. The index is at 633 nm, from ε∞ in a finite field, with that spectrum's dispersion.", "check_against_measurements": {"summary": "Against measurements on dense films and bulk glasses of oxides and oxynitrides, this method's mean error, and its root-mean-square error in a change, were: density 1% low and 5% (45 cases); Young's modulus 18% low and 21% (29 cases); index 1% high and 3% (34 cases); dielectric constant κ 3% low and 37% (76 cases); Tauc gap 13% low and 23% (31 cases, and 1 with no value). Over amorphous materials of all sorts, they were 1% high and 2% for 50 bond lengths, and 1% high and 13% for 53 coordination numbers. No formation energy or thermal conductivity was compared.", "properties": {"density": {"bar": "met", "least_change_taken_as_resolved": "12%"}, "Young's modulus": {"bar": "missed, with an error in a change of 21% (23% among films), against a bar of 11% and 64% for predicting no change", "least_change_taken_as_resolved": "26%"}, "refractive index": {"bar": "missed, with an error in a change of 4.1% among films, against a bar of 3.5% and 19% for predicting no change", "least_change_taken_as_resolved": "7%"}, "dielectric constant κ": {"bar": "missed, with an error in a change of 37% (45% among films), against a bar of 15% and 90% for predicting no change", "least_change_taken_as_resolved": "57%"}, "Tauc gap": {"bar": "missed, with an error in a change of 23%, against a bar of 9% and 39% for predicting no change", "least_change_taken_as_resolved": "26%"}, "mean bond length": {"bar": "missed, with an error in a change of 2.7% among films, against a bar of 2% and 22% for predicting no change", "least_change_taken_as_resolved": "4%"}, "mean coordination number": {"bar": "missed, with an error in a change of 13% (15% among films), against a bar of 10% and 69% for predicting no change", "least_change_taken_as_resolved": "17%"}}}, "atoms_in_the_cell": {"La": 10, "O": 65, "Si": 25}, "density_g_per_cm3": 3.612, "youngs_modulus_gpa": 71.039, "mean_coordination": 4.714, "mean_bond_length_angstrom": 1.959, "formation_energy_ev_per_atom": -3.204, "bulk_modulus_gpa": 53.886, "shear_modulus_gpa": 27.744, "failures": [], "structure_from_the_learned_potential": {"cubic_cell_side_angstrom": 11.276, "positions_angstrom": {"La": [[2.896, 2.82, 4.775], [7.896, 0.229, 8.808], [10.882, 0.951, 3.218], [7.58, 2.791, 6.267], [9.393, 3.077, 10.767], [7.595, 7.283, 5.167], [7.142, 6.841, 0.591], [10.567, 8.52, 2.027], [4.531, 3.571, 0.566], [4.765, 6.099, 8.385]], "O": [[10.987, 5.208, 7.431], [9.458, 10.387, 3.107], [2.819, 1.792, 9.936], [6.126, 9.729, 8.945], [8.645, 4.588, 3.049], [4.229, 3.895, 3.287], [3.954, 0.467, 5.294], [0.7, 10.572, 1.922], [1.712, 7.258, 6.526], [1.327, 2.933, 3.138], [7.12, 11.172, 2.188], [0.547, 5.862, 10.54], [7.066, 7.293, 9.567], [2.796, 0.451, 0.906], [4.127, 10.556, 7.548], [10.599, 7.783, 9.24], [10.668, 4.711, 4.81], [2.161, 9.685, 5.643], [5.742, 1.782, 0.963], [8.093, 8.694, 1.74], [3.705, 1.955, 7.355], [9.234, 7.177, 7.272], [6.008, 4.945, 1.779], [6.634, 3.235, 3.831], [10.909, 8.888, 6.641], [8.172, 2.344, 1.744], [1.567, 9.431, 8.145], [6.318, 7.699, 7.103], [1.902, 4.308, 0.883], [1.22, 6.747, 1.675], [1.726, 4.561, 6.067], [3.939, 10.658, 10.086], [6.157, 0.931, 6.921], [11.243, 2.735, 6.437], [7.803, 2.699, 8.966], [3.578, 7.376, 2.483], [8.488, 4.8, 6.793], [6.29, 4.506, 10.349], [9.628, 6.883, 0.316], [10.345, 10.167, 8.807], [10.996, 4.828, 2.221], [3.94, 5.804, 6.265], [0.637, 0.583, 7.663], [5.985, 4.042, 7.682], [6.146, 5.769, 4.318], [9.0, 2.225, 4.245], [9.259, 1.17, 7.092], [3.135, 6.524, 0.006], [1.128, 8.403, 3.518], [3.098, 10.439, 3.197], [2.709, 9.118, 0.858], [5.268, 2.258, 9.475], [1.259, 11.008, 10.154], [3.998, 8.193, 8.888], [11.083, 2.493, 1.093], [10.542, 2.289, 9.085], [5.236, 8.04, 0.497], [8.047, 0.858, 11.057], [9.438, 5.428, 9.391], [8.339, 9.217, 8.028], [2.197, 6.065, 4.174], [3.492, 4.144, 9.16], [9.705, 6.865, 3.588], [7.255, 9.282, 4.179], [1.529, 0.761, 4.585]], "Si": [[3.743, 7.839, 0.916], [10.048, 5.322, 3.442], [2.639, 10.877, 4.689], [1.694, 5.872, 0.391], [0.715, 3.602, 1.827], [2.472, 6.044, 5.777], [6.381, 3.452, 9.123], [0.119, 4.313, 6.179], [7.902, 9.883, 2.844], [7.173, 1.11, 1.132], [9.932, 8.64, 7.982], [4.591, 0.618, 6.817], [6.957, 8.373, 8.405], [1.27, 8.806, 6.667], [5.701, 4.599, 3.344], [2.717, 0.306, 10.571], [10.364, 6.546, 10.229], [4.452, 9.693, 8.892], [9.45, 5.642, 7.726], [8.133, 3.058, 3.201], [3.76, 2.606, 8.879], [2.059, 7.225, 3.056], [10.714, 1.689, 7.596], [0.626, 10.621, 8.721], [2.295, 10.417, 1.777]]}}, "structure_relaxed_by_dft": {"cubic_cell_side_angstrom": 11.291, "positions_angstrom": {"La": [[2.903, 2.822, 4.773], [7.907, 0.221, 8.812], [10.893, 0.946, 3.228], [7.608, 2.787, 6.273], [9.399, 3.054, 10.773], [7.576, 7.325, 5.178], [7.163, 6.857, 0.589], [10.576, 8.531, 2.064], [4.54, 3.581, 0.548], [4.761, 6.105, 8.377]], "O": [[11.005, 5.223, 7.441], [9.453, 10.42, 3.091], [2.827, 1.808, 9.959], [6.137, 9.739, 8.971], [8.684, 4.577, 2.993], [4.249, 3.905, 3.294], [3.959, 0.462, 5.31], [0.703, 10.574, 1.937], [1.714, 7.257, 6.524], [1.346, 2.929, 3.137], [7.104, 11.179, 2.173], [0.57, 5.88, 10.546], [7.08, 7.289, 9.586], [2.787, 0.453, 0.912], [4.138, 10.573, 7.576], [10.615, 7.792, 9.26], [10.65, 4.704, 4.826], [2.172, 9.691, 5.653], [5.72, 1.775, 0.946], [8.1, 8.701, 1.751], [3.699, 1.958, 7.368], [9.248, 7.187, 7.286], [6.027, 4.951, 1.763], [6.66, 3.267, 3.837], [10.925, 8.903, 6.648], [8.148, 2.338, 1.731], [1.572, 9.43, 8.154], [6.317, 7.715, 7.128], [1.908, 4.321, 0.89], [1.236, 6.781, 1.665], [1.714, 4.559, 6.055], [3.943, 10.683, 10.111], [6.159, 0.945, 6.935], [11.248, 2.741, 6.461], [7.811, 2.691, 8.955], [3.588, 7.397, 2.501], [8.502, 4.793, 6.824], [6.313, 4.508, 10.353], [9.66, 6.88, 0.331], [10.365, 10.173, 8.821], [11.059, 4.874, 2.255], [3.935, 5.788, 6.264], [0.642, 0.574, 7.659], [5.997, 4.051, 7.677], [6.162, 5.805, 4.295], [9.021, 2.227, 4.227], [9.273, 1.157, 7.094], [3.16, 6.531, 0.021], [1.123, 8.401, 3.542], [3.102, 10.446, 3.207], [2.722, 9.132, 0.865], [5.269, 2.277, 9.479], [1.261, 11.034, 10.158], [4.006, 8.204, 8.922], [11.073, 2.532, 1.113], [10.549, 2.263, 9.098], [5.259, 8.062, 0.515], [8.034, 0.846, 11.056], [9.463, 5.431, 9.413], [8.354, 9.217, 8.067], [2.197, 6.062, 4.168], [3.49, 4.162, 9.166], [9.697, 6.87, 3.611], [7.262, 9.315, 4.19], [1.531, 0.758, 4.597]], "Si": [[3.763, 7.855, 0.931], [10.061, 5.329, 3.45], [2.643, 10.888, 4.701], [1.708, 5.889, 0.392], [0.72, 3.623, 1.843], [2.468, 6.039, 5.771], [6.394, 3.459, 9.119], [0.107, 4.318, 6.189], [7.897, 9.906, 2.842], [7.154, 1.104, 1.117], [9.949, 8.647, 7.996], [4.591, 0.62, 6.834], [6.967, 8.38, 8.434], [1.274, 8.808, 6.671], [5.719, 4.62, 3.335], [2.717, 0.319, 10.59], [10.391, 6.551, 10.248], [4.459, 9.708, 8.923], [9.465, 5.65, 7.743], [8.148, 3.061, 3.186], [3.756, 2.619, 8.889], [2.064, 7.234, 3.061], [10.728, 1.678, 7.603], [0.635, 10.629, 8.726], [2.302, 10.428, 1.784]]}}, "run_times": ["melt and quench on the learned potential PET-MAD-S 1.6 (with VASP's single points, to correct its pressure), 6 runs (100 to 103 atoms): 3,291 to 8,904 s each on 4 vCPUs (AMD EPYC, Intel Xeon).", "r²SCAN+rVV10 relaxation in VASP, 6 runs (100 to 103 atoms): 484 to 1,153 s each on 16 vCPUs (AMD EPYC, Intel Xeon).", "r²SCAN response to a field in VASP, 4 runs (100 to 103 atoms): 1,217 to 2,822 s each on 16 vCPUs (AMD EPYC, Intel Xeon).", "r²SCAN+rVV10 force constants in VASP, 4 runs (100 to 103 atoms): 872 to 1,051 s each on 16 vCPUs (AMD EPYC).", "r²SCAN+rVV10 elastic constants in VASP, 6 runs (100 to 103 atoms): 887 to 1,798 s each on 16 vCPUs (AMD EPYC, Intel Xeon).", "HSE06 levels in VASP, 4 runs (100 to 103 atoms): 203 to 337 s each on 16 vCPUs (AMD EPYC, Intel Xeon).", "r²SCAN optical spectrum in VASP, 4 runs (100 to 103 atoms): 664 to 954 s each on 16 vCPUs (AMD EPYC, Intel Xeon).", "r²SCAN response to a field in VASP (again, by damped steps, as the Born charges had missed their sum rule), 3 runs (100 to 103 atoms): 1,877 to 2,993 s each on 16 vCPUs (AMD EPYC)."]}